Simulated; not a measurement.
{"formula": "LiAlSi2O6", "space_group": "C2/c", "property": "relaxed structure and ground state", "method": {"name": "BEEF-vdW", "program": "VASP 6.6.1", "in_general": "The crystal is relaxed with density functional theory in VASP, a plane-wave PAW code, using BEEF-vdW, a nonlocal van der Waals functional that was trained on molecules, solids and surfaces, with spin. DFT starts from a learned potential's guess (PET-MAD or PET-OMat) where that lies near the starting structure, and from the starting structure too where the guess goes far. A few collinear magnetic orders are tried wherever a moment survives, and the relaxation keeps the starting symmetry unless such an order lowers it. All this is at 0 K, for perfectly ordered crystals, without zero-point energy, spin–orbit coupling or a Hubbard U. VASP gives the energies, forces and stresses, and our own optimiser moves the atoms and the cell, with the stress corrected for the finite cutoff."}, "values": {"volume_Å3_per_atom": 10.06, "density_g_per_cm3": 3.07, "formation_energy_eV_per_atom": -2.79, "band_gap_eV": 5.63, "least_direct_gap_eV": 5.74, "magnetic_order": "none"}, "structure": {"cell": {"a": 9.647, "b": 8.465, "c": 5.272, "beta": 110.81}, "sites": [["Li", "4e", 0, 0.2298, 0.25], ["Al", "4e", 0, 0.596, 0.25], ["Si", "8f", 0.2068, 0.0931, 0.7395], ["O", "8f", 0.1096, 0.4166, 0.1416], ["O", "8f", 0.1338, 0.2652, 0.6989], ["O", "8f", 0.1458, 0.0187, 0.4315]], "relaxed_in": "BEEF-vdW", "starting_structure": "a measured one from the Crystallography Open Database", "before_relaxation": {"space_group": "C2/c", "cell": {"a": 9.462, "b": 8.392, "c": 5.221, "beta": 110.18}, "sites": [["Li", "4e", 0, 0.2253, 0.25], ["Al", "4e", 0, 0.5933, 0.25], ["Si", "8f", 0.2059, 0.0935, 0.7441], ["O", "8f", 0.1097, 0.4177, 0.1406], ["O", "8f", 0.1353, 0.2671, 0.6995], ["O", "8f", 0.1434, 0.0133, 0.4417]]}}, "measured": ["Measured at 293 K: a = 9.462 Å, b = 8.392 Å, c = 5.221 Å and β = 110.18° (Acta Crystallographica B, 1999; COD 2003129). The relaxed volume is 3.4% larger. In the measured cell, the relaxed fractional coordinates put every atom within 0.08 Å of its measured place."], "notes_on_the_results": {"notes": ["Relaxed LiAlSi₂O₆: space group C2/c, 20 atoms in the primitive cell, 10.06 Å³ per atom, 3.07 g/cm³", "Neighbours: Li has 6 O (2 at 2.09, 2 at 2.26 and 2 at 2.28 Å). Al has 6 O (2 at 1.83, 2 at 1.96 and 2 at 2.04 Å) [AlO₆ octahedron, uneven bonds, angles 79 to 100°]. Si has 4 O (1 at 1.60, 2 at 1.64 and 1 at 1.66 Å) [SiO₄ tetrahedron, angles 103 to 117°]. O1 has 1 Si at 1.66 Å, 2 Al at 1.96 and 2.04 Å and 1 Li at 2.09 Å. O2 has 1 Si at 1.60 Å, 1 Al at 1.83 Å (Si–O–Al 150°) and 1 Li at 2.28 Å. O3 has 2 Si at 1.64 Å (139° apart) and 1 Li at 2.26 Å. The shortest Li–Si distance is 2.88 Å, Li–Al 3.02 Å, Si–Si 3.07 Å, Al–Al 3.10 Å and Al–Si 3.14 Å.", "Formation energy: −2.790 eV per atom, from bcc Li (space group Im-3m), fcc Al (space group Fm-3m), Si (space group Fd-3m) and O₂ molecules.", "Magnetism: no moments survive from a start with parallel spins.", "Band gap (BEEF-vdW): 5.63 eV, indirect, from the zone-boundary point k = (1, 0, 0) to Γ. The least direct gap is 5.74 eV, at Γ. Here k is in the reciprocal axes of the conventional cell."]}, "run_times": {"this_calculation": ["VASP, BEEF-vdW single point, 2 runs (20 atoms): 41 s (30 k-points, spin-polarised, light settings) and 2.1 min (108 k-points) on 32 vCPUs.", "The learned potential PET-OMat, finite-difference Hessian to precondition DFT's relaxation (20 atoms): 10 s on 4 vCPUs (AMD EPYC).", "VASP, BEEF-vdW relaxation (20 atoms, 30 k-points, 5 steps): 2.2 min on 32 vCPUs (Intel Xeon).", "VASP, BEEF-vdW single point with band energies (20 atoms, 48 k-points, bands at 115 k-points): 74 s on 32 vCPUs (Intel Xeon).", "Together these used 3.3 vCPU-hours."]}}